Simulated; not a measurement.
{"film": "amorphous Ga–Zn oxide (Ga:Zn = 1:2)", "defect": "an added H₂ molecule", "method": "Plane-wave PAW DFT in our DFT code, at the one k-point (¼, ¼, ¼) and at the film's own fixed lattice. r²SCAN found the structures, with the middle of a smooth cutoff at 330 eV in the searches and then at 540 eV. HSE06, DD-PBE0 and HISS are single points at those structures, at 510 eV. DD-PBE0 has 1/ε∞ = 0.302 of exact exchange, by the film's calculated ε∞, and HISS is a double range-separated hybrid. An even number of electrons was relaxed without spin, and then tested for a lower magnetic state in r²SCAN, but in the hybrids only at saddles with a narrow gap. \"HSE06, relaxed\" is no single point, but has each structure converged again in HSE06. At each charge DFT relaxed starting structures about the site, and for a full shell that stayed there a learned potential proposed more. The lowest form at the site was taken, which needn't be the lowest in the cell. Where hops were searched, it then settled, step by step, into any lower minimum that it reaches with its electrons kept, either over less than 0.2 eV or, if that minimum is no hop away, by a way no higher than its lowest hop. Values are for the settled form unless they say otherwise. Only intact H₂ was searched, and a split pair may lie lower. Its turning is treated as a harmonic vibration, which is crude in a wide void. A formation energy has the Fermi level at the conduction edge, counts O from ½O₂ and H from ½H₂ at rest, and has Kumagai and Oba's correction for a charge's images. A level (q/q′) is the Fermi level at which those charges tie. Levels are counted from the same method's conduction edge in the perfect cell, with its atoms at rest, so a negative one is in the gap and a positive one in the band. A hop moves an O or H by over 1.5 Å to another site, or changes what an H is bonded to. It keeps any trapped electrons at every minimum and saddle on its way, and in r²SCAN has a barrier back of at least 0.15 eV. Its barrier is r²SCAN's highest saddle over the start, with no zero-point energy or correction for images. Where it has several, those within 0.1 eV of that one were tested too, and some lower ones, as where its prefactor is large. Its rate adds the waiting time over any of them that lengthens the wait by a quarter or more in some method. An untested one may still be the slowest. A rate is along that one way, and counts no time in any minimum but the start. A hop's end may fall further. A single hop may be undone, so these aren't the activation energies of diffusion. Rates are from harmonic transition-state theory with quantum modes and no thermal expansion, times Skodje and Truhlar's tunnelling factor for a parabolic barrier. A prefactor is one saddle's rate divided by exp(−barrier/kT), so it includes the zero-point energy, which the barrier leaves out. Every method's rate has r²SCAN's prefactor, in which any other mode within 15 cm⁻¹ of zero counts as 15. A site that has no such form, as one that traps nothing, has no value. A hop is a site's lowest of its sort in r²SCAN, even where the defect would sooner ionise. A site has no value where none of that sort was converged, and may have none where its search suggests a lower one, so those that have one needn't be typical. Nor has it one in a method in which the hop is shallow, with a filled level at its start or a counted saddle over the conduction edge or within 0.3 eV of it. Two sites of a cell that give the same values, as where they lead to one form, count once. Each quantity is over the sites that have it in all the methods shown, and a method that lacks over a fifth of its sites isn't shown. Sites are grouped by the metals about the vacant site, the hydroxyl's O or the hydride, and for a level about the O that was taken out.", "film's_making": "The film is modelled by 7 cubic, periodic and stoichiometric cells of 156 atoms, with no surface and no hydrogen of their own. A learned potential cooled each from a melt, at 30 K/ps from 1,900 to 700 K, at no pressure. Most compositions were cooled more slowly, but those like this one then tend to crystallise. 1 more of this film's cells was dropped for beginning to crystallise. r²SCAN relaxed the cells to zero pressure, though a cube keeps a shear stress of about 1 GPa, and aged them: it put a vacancy (neutral, and +2) or a proton at each O, or a hydride beside each metal atom, relaxed, undid that and relaxed again, and kept any form that was over 0.04 eV lower with no O–O or metal–metal bond. A wider search can still find lower ones. A sputtered or ALD film isn't made so, and its structure may differ.", "known_errors": {"levels": "At 34 sites r²SCAN's search was repeated with twice the effort and another seed. Of their 60 forms, 49 kept their energy within 0.05 eV. Seven came out lower, by up to 0.4 eV (about 30% of r²SCAN's gap), and four higher, by up to 0.75. Forms in five compositions were relaxed again in cells eight times as large, in r²SCAN at the lower cutoff and with no new search. Some bare vacancies then gave their electrons to the band, and fell by 0.4 to 1.5 eV (30% of r²SCAN's gap or more), so the small cell can hold forms that a film wouldn't. They were all three neutral ones whose filled level lay within 0.3 eV of the conduction edge, three of 13 from there to 0.7, and seven of nine at +1 within 0.6, but none of 13 deeper forms. With electrons kept at the defect, 39 levels moved by 0.05 eV (root mean square; 4% of that gap), and 81 formation energies by 0.06, but 20 others, in which more than five atoms move over 0.5 Å, by 0.18 (15%). At the same structures, 16 r²SCAN levels differed in VASP by 0.04 eV, and 40 formation energies by 0.07 (root mean squares; 3 and 5% of the gap). From each method's conduction edge, 29 levels lay on average 0.57 eV higher in r²SCAN than in the RPA with G₀W₀'s edge, and 0.40 higher in HSE06 (19 and 14% of G₀W₀'s gap). DD-PBE0's and HISS's differed from the RPA's by 2 and 5% of it (root mean squares), though their gaps are 17% wider.", "hops": "At 34 sites r²SCAN's search was repeated with twice the effort and another seed. Of their 50 lowest barriers, 37 stayed within 0.05 eV. The rest moved by a median of 24%, and three several-fold, mostly as the defect began in another form. At the full cutoff and with opposite finite differences, 12 hops' r²SCAN prefactors moved by 0.08 of a decade (root mean square; 20%), but the harmonic approximation itself wasn't tested. Converged again in cells eight times as large, in r²SCAN at the lower cutoff, 61 barriers moved by 0.10 eV (root mean square; 12% of their mean), and most where the defect rearranges the film widely. Nine more had saddles whose filled level lay over r²SCAN's conduction edge or within 0.3 eV of it, and at least four of those ionised. Even with their electrons kept at the defect, the nine fell by 25% on average (17% in HSE06 at those structures), and two by over 75%. At the same structures, 31 r²SCAN barriers differed in VASP by 0.05 eV (root mean square; 6%). Against the RPA at the same structures, 36 barriers of defects with H were on average 12% lower in r²SCAN, and 7 to 8% in HSE06 and DD-PBE0, while HISS's scattered by 12%. For 24 of bare vacancies, the root mean square difference was 5% in HSE06 and DD-PBE0, 10% in r²SCAN and 14% in HISS."}, "lab_check": {"levels": "We found no measured energy of H₂ in such a film, so that is unchecked. In crystalline ZnO, r²SCAN's harmonic H–H stretch was 1.4% under the one that measured lines imply.", "hops": "We found no measured barrier or rate that is known to be this defect's, so these values are unchecked. Models of films' anneals and transistors' drift that were built on like calculations have missed their tests against measurements."}, "density_g/cm³": 5.14, "sites": "7 in 7 cells, each chosen beside its cell's widest void", "of_which_are_in_a_lower_form_of_their_cell,_to_which_the_defect_led,_and_needn't_be_typical": 1, "mean_gap_eV": {"r²SCAN": 1.54, "HSE06": 2.76, "DD-PBE0": 3.98, "HISS": 3.67, "HSE06, relaxed": 2.79}, "the formation energy at charge 0, where H₂ stays whole, in eV": {"sites": 7, "mean": {"r²SCAN": -0.03, "HSE06": 0.07, "DD-PBE0": 0.06, "HISS": 0.03, "HSE06, relaxed": 0.07}, "standard_deviation": {"r²SCAN": 0.08, "HSE06": 0.08, "DD-PBE0": 0.08, "HISS": 0.07, "HSE06, relaxed": 0.08}, "least": {"r²SCAN": -0.1, "HSE06": -0.01, "DD-PBE0": -0.01, "HISS": -0.04, "HSE06, relaxed": -0.01}, "most": {"r²SCAN": 0.12, "HSE06": 0.23, "DD-PBE0": 0.21, "HISS": 0.16, "HSE06, relaxed": 0.23}}, "the barrier of the lowest hop found at charge 0 (from H₂ to one H on metal and a hydroxyl), in eV": {"sites": 7, "mean": {"r²SCAN": 0.46, "HSE06": 0.46, "DD-PBE0": 0.47, "HISS": 0.51, "HSE06, relaxed": 0.46}, "standard_deviation": {"r²SCAN": 0.21, "HSE06": 0.2, "DD-PBE0": 0.2, "HISS": 0.21, "HSE06, relaxed": 0.2}, "least": {"r²SCAN": 0.23, "HSE06": 0.24, "DD-PBE0": 0.26, "HISS": 0.31, "HSE06, relaxed": 0.25}, "most": {"r²SCAN": 0.76, "HSE06": 0.76, "DD-PBE0": 0.79, "HISS": 0.86, "HSE06, relaxed": 0.76}}, "log10 of the rate per second of the lowest hop found at charge 0 (from H₂ to one H on metal and a hydroxyl), at 100 °C": {"sites": 7, "mean": {"r²SCAN": 5.9, "HSE06": 5.9, "DD-PBE0": 5.7, "HISS": 5.2, "HSE06, relaxed": 5.8}, "standard_deviation": {"r²SCAN": 2.7, "HSE06": 2.5, "DD-PBE0": 2.5, "HISS": 2.6, "HSE06, relaxed": 2.5}}, "log10 of the rate per second of the lowest hop found at charge 0 (from H₂ to one H on metal and a hydroxyl), at 250 °C": {"sites": 7, "mean": {"r²SCAN": 7.5, "HSE06": 7.5, "DD-PBE0": 7.3, "HISS": 7.0, "HSE06, relaxed": 7.4}, "standard_deviation": {"r²SCAN": 1.9, "HSE06": 1.8, "DD-PBE0": 1.8, "HISS": 1.8, "HSE06, relaxed": 1.8}}, "log10 of the rate per second of the lowest hop found at charge 0 (from H₂ to one H on metal and a hydroxyl), at 400 °C": {"sites": 7, "mean": {"r²SCAN": 8.3, "HSE06": 8.3, "DD-PBE0": 8.2, "HISS": 7.9, "HSE06, relaxed": 8.3}, "standard_deviation": {"r²SCAN": 1.5, "HSE06": 1.4, "DD-PBE0": 1.4, "HISS": 1.4, "HSE06, relaxed": 1.4}}, "the barrier of the lowest hop found at charge 0 (H₂ moves to another place), in eV": {"sites": 7, "mean": {"r²SCAN": 0.86, "HSE06": 0.87, "DD-PBE0": 0.85, "HISS": 0.84, "HSE06, relaxed": 0.87}, "standard_deviation": {"r²SCAN": 0.32, "HSE06": 0.32, "DD-PBE0": 0.32, "HISS": 0.33, "HSE06, relaxed": 0.32}, "least": {"r²SCAN": 0.39, "HSE06": 0.41, "DD-PBE0": 0.4, "HISS": 0.39, "HSE06, relaxed": 0.41}, "most": {"r²SCAN": 1.18, "HSE06": 1.18, "DD-PBE0": 1.21, "HISS": 1.29, "HSE06, relaxed": 1.18}}, "log10 of the rate per second of the lowest hop found at charge 0 (H₂ moves to another place), at 100 °C": {"sites": 7, "mean": {"r²SCAN": 0.1, "HSE06": 0.0, "DD-PBE0": 0.2, "HISS": 0.3, "HSE06, relaxed": -0.1}, "standard_deviation": {"r²SCAN": 4.6, "HSE06": 4.6, "DD-PBE0": 4.5, "HISS": 4.6, "HSE06, relaxed": 4.6}}, "log10 of the rate per second of the lowest hop found at charge 0 (H₂ moves to another place), at 250 °C": {"sites": 7, "mean": {"r²SCAN": 3.5, "HSE06": 3.4, "DD-PBE0": 3.6, "HISS": 3.7, "HSE06, relaxed": 3.4}, "standard_deviation": {"r²SCAN": 3.3, "HSE06": 3.3, "DD-PBE0": 3.3, "HISS": 3.3, "HSE06, relaxed": 3.3}}, "log10 of the rate per second of the lowest hop found at charge 0 (H₂ moves to another place), at 400 °C": {"sites": 7, "mean": {"r²SCAN": 5.4, "HSE06": 5.4, "DD-PBE0": 5.5, "HISS": 5.5, "HSE06, relaxed": 5.3}, "standard_deviation": {"r²SCAN": 2.6, "HSE06": 2.6, "DD-PBE0": 2.6, "HISS": 2.6, "HSE06, relaxed": 2.6}}}